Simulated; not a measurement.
{"property": "adsorption energy", "adsorbate": "SiH2Cl2", "adsorbate_name": "dichlorosilane", "adsorbate_formula": "H2Cl2Si", "surface": "bare α-MoO₃(010)", "series": ["Adsorption of the chlorosilanes on bare α-MoO₃(010), changing the number of Cl", "Adsorption of SiH2Cl2 on bare oxides, changing the oxide"], "definition": "The energy of the slab with one adsorbate, less those of the relaxed clean slab and the free adsorbate, so that a negative one means binding. It has no zero-point, thermal or spin–orbit term.", "method": "Plane-wave PAW DFT, with a dipole correction and Gaussian smearing of 0.01 eV, extrapolated to none. r²SCAN+rVV10 relaxed the slabs at a cutoff of 570 eV with a shifted 2×2 mesh. rev-vdW-DF2, RPBE-D3, HSE06-D3 and ωB97M-V are self-consistent single points on those structures, at 510 eV (570 for ωB97M-V). D3 is the dftd3 library's, with zero damping for RPBE and Becke–Johnson damping for HSE06. The free adsorbate is in a box, at Γ. The DFT code's cutoffs are the middle of a smooth edge, and its single points have its search for lower electronic states. The slab's runs have no spin, and that with the adsorbate was tested for a magnetic state.", "slab": "The slab was cut from the bulk crystal, with one double layer of octahedra, of which the lower Mo and two in three of their O are held. Its cell has 54 O and 18 Mo, and one adsorbate on one side, which is 0.77 per nm².", "search": "The learned potential PET-MAD with D3 proposed poses from 80 starts and 48 further moves, and a second search proposed other sites for a product. DFT took a few steps in 12 trials, and went on to relax 6. The search was for the whole molecule, and didn't look for its reactions, whose products may lie much lower. Starts were put in contact, so a barrier may lie between the gas and a structure here.", "known_errors": "Against 25 measured energies of small molecules on bare MgO, TiO₂ and ZnO, r²SCAN+rVV10 passed our check. It missed them by 0.12 eV on average (20% of their mean), always binding too strongly, and changes between like cases by 0.08 eV (23%). The other methods' errors in the energies were 9% in rev-vdW-DF2, 17% in RPBE-D3, 24% in HSE06-D3 and 19% in ωB97M-V. None of those adsorbates had Cl or Si, so this case counts as unchecked. In 76 adsorptions of molecules on silicon and, less often, its oxide and nitride, mostly weak ones, the mean differences from our values corrected to CCSD(T) were 8% (0.05 eV) for r²SCAN+rVV10, 10% for rev-vdW-DF2, 12% for ωB97M-V, 15% for RPBE-D3 and 17% for HSE06-D3. In 70 random cases, two searches that were at least as thorough as this one differed by over 0.05 eV in five (by up to 1.2 eV, or about 50%), and in a sixth only one of them found a minimum with the molecule whole. So a lower structure is missed in a few per cent or more. In 25 cases, 1.3 to 2 times the area moved the energy by 0.02 eV on average (1%), and 0.19 at most. In 27 cases on nine crystalline faces, a slab half as thick again moved it by 0.01 eV on average (1%) and 0.08 at most, but on rutile TiO₂(110) the thickness moved it by up to 0.3 eV (12%).", "notes": ["The face's indices are those of the setting Pbnm. The slab is one sheet, which is too thin for a step that removes Mo."], "doubts": ["Some of these results are doubtful; see the notes after them."], "adsorption_energy_eV": {"r²SCAN+rVV10": -0.31, "rev-vdW-DF2": -0.24, "RPBE-D3": -0.27, "HSE06-D3": -0.37, "ωB97M-V": -0.32}, "agreement": "The 5 functionals agree on the sign. They span 0.13 eV, or 42% of r²SCAN+rVV10's value.", "lower_product_from_another_start": {"about": "So in r²SCAN+rVV10 the whole adsorbate is at best metastable. The barrier to this wasn't calculated and may be high, and other products may lie lower.", "mesh": "This state may have a partly filled band, so it and the clean slab also had single points with a shifted 4×4 mesh. Those move its energy in r²SCAN+rVV10 only by 0.02 eV (1% of the first value), and the first mesh's values are kept.", "binding": "It is split into Cl2HSi (bonded to the surface's O) and H (bonded to the surface's O). Within the adsorbate 1 Si–H bond opened.", "energy_from_the_same_zero_eV": {"r²SCAN+rVV10": -1.96, "rev-vdW-DF2": -1.87, "RPBE-D3": -1.54, "HSE06-D3": -1.86, "ωB97M-V": null}, "why_null": {"ωB97M-V": "This state may have a partly filled band, which a hybrid with full exchange at long range doesn't suit."}}, "in_r²SCAN+rVV10": {"geometry": {"about": "A bond here is a distance within 0.4 Å of the sum of two covalent radii, or 0.3 Å with H.", "binding": "No atom of it is within bonding distance of the surface, and it has no ordinary hydrogen bond.", "pair_that_comes_nearest_to_a_bond_ang": {"adsorbate Si to surface O": 3.16}, "height_of_its_lowest_Cl_over_the_outermost_O_ang": 1.94, "its_most_changed_bonds_free_and_adsorbed_ang": {"Si–Cl": [[2.04, 2.046], [2.04, 2.045]], "Si–H": [[1.473, 1.471], [1.473, 1.472]]}, "largest_move_in_the_slab_but_for_H_ang": {"O": 0.11}, "shortest_distance_to_its_periodic_images_ang": 8.33}, "parts_of_the_energy_eV": {"straining_the_slab": 0.01, "straining_the_adsorbate": 0.0, "joining_the_two_in_those_shapes": -0.32}, "rVV10's_term_within_the_whole_eV": -0.23, "bader_charges_e": {"net_on_the_adsorbate's_atoms": 0.04}, "dipole_of_the_free_adsorbate_debye": 1.12, "shift_of_the_vacuum_level_on_adsorption_eV": -0.3, "vibrations": {"about": "Harmonic and unscaled. The slab is fixed. Modes against the surface are rough, and those under 100 cm⁻¹ aren't listed.", "free_per_cm": [2277, 2264, 956, 874, 713, 596, 584, 522, 186], "adsorbed_per_cm": [2286, 2269, 955, 865, 711, 596, 571, 514, 190], "change_of_zero_point_energy_on_adsorption_eV": 0.02}, "other_relaxed_structures": [{"binding": "No atom of it is within bonding distance of the surface, and it has no ordinary hydrogen bond.", "energy_from_the_same_zero_eV": -0.28}], "structure": {"about": "In Å, from the slab's nearest atom, with z along the outward normal.", "cell_ang": [[11.036, 0.0, 0.0], [0.0, 11.71, 0.0], [0.0, 0.0, 27.0]], "adsorbate": ["Si 1.29 0.00 2.88", "H -0.18 0.00 2.87", "H 1.85 0.00 4.25", "Cl 1.96 1.69 1.94", "Cl 1.96 -1.69 1.94"], "nearest_atoms_of_the_slab": ["O 0.00 0.00 0.00", "O 3.88 0.00 0.00", "O 3.78 3.91 0.01", "O 3.77 -3.90 0.01", "O 0.08 3.92 0.01", "O 0.08 -3.91 0.00", "O 3.77 1.90 -1.87", "O 3.78 -2.00 -1.88", "O 0.09 1.90 -1.87", "O 0.09 -2.00 -1.87"]}}, "orbital_levels_from_the_vacuum_eV": {"about": "A thin slab's edges differ from a thick crystal's, and may be those of either face. An empty level within 1.2 eV of the vacuum is left out.", "r²SCAN+rVV10": {"clean_slab_over_the_whole_zone": {"highest_filled": -8.9, "lowest_empty": -6.58}, "free_adsorbate": {"highest_filled": -8.08}, "clean_slab_on_the_mesh": {"highest_filled": -9.01, "lowest_empty": -6.4}, "with_the_adsorbate_on_the_mesh": {"highest_filled": -8.03, "lowest_empty": -6.09, "shares_of_those_on_the_adsorbate": [0.98, 0.0]}}, "HSE06": {"clean_slab_over_the_whole_zone": {"highest_filled": -9.62, "lowest_empty": -6.35}, "free_adsorbate": {"highest_filled": -8.72}, "clean_slab_on_the_mesh": {"highest_filled": -9.74, "lowest_empty": -6.15}, "with_the_adsorbate_on_the_mesh": {"highest_filled": -8.64, "lowest_empty": -5.85, "shares_of_those_on_the_adsorbate": [0.98, 0.0]}}}, "notes_on_the_results": {"doubts": ["In the product from another start the highest filled level lies on the slab, and in HSE06 is 2.7 eV above that of the clean one, when both are counted from the vacuum on the slab's far side. That is close to the clean one's gap on the relaxations' mesh (3.6 eV), given that a transfer of charge also shifts the bands. So electrons have probably gone into the slab's conduction band. That energy may then depend more than usual on the coverage and the functional, and a self-trapped state, which could be lower, wasn't searched for."]}, "runs_below": "They are those on the slab with its adsorbate, and any that ran out of memory. The references' had like inputs, and are left out with their warnings. The first steps were stopped after six on purpose, which the DFT code can call a failure.", "run_times": ["search for poses with the learned potential PET-MAD-S 1.6.0 and D3 (77 atoms): 1,159 s on 16 vCPUs (AMD EPYC).", "r²SCAN+rVV10 first steps from several poses in the DFT code, 4 runs (77 atoms): 258 to 610 s each on 8 vCPUs (AMD EPYC, Intel Xeon).", "r²SCAN+rVV10 relaxation, 6 runs (77 atoms): 77 to 694 s each on 8 vCPUs (AMD EPYC, Intel Xeon).", "relaxations with a learned potential, and not DFT (77 atoms): 7 s on one shared H100.", "r²SCAN+rVV10 forces at displaced structures, for vibrations, in the DFT code (77 atoms): 1,534 s on 8 vCPUs (AMD EPYC).", "r²SCAN+rVV10 single point, 3 runs (77 atoms): 402 to 1,303 s each on 8 vCPUs (AMD EPYC, Intel Xeon).", "rev-vdW-DF2 and RPBE single points, 2 runs (77 atoms): 73 to 210 s each on 8 vCPUs (AMD EPYC, Intel Xeon).", "HSE06 single point (77 atoms): 1,668 s on 8 vCPUs (Intel Xeon).", "run in the DFT code that needed more memory, 3 runs: 809 to 1,694 s each on 8 vCPUs (AMD EPYC, Intel Xeon).", "ωB97M-V single point, 2 runs (77 atoms): 3,506 to 4,379 s each on 16 vCPUs (Intel Xeon).", "HSE06 single point (77 atoms): 664 s on 16 vCPUs (Intel Xeon).", "r²SCAN+rVV10 single point (77 atoms): 156 s on 16 vCPUs (AMD EPYC)."]}